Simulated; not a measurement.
{"formula": "BaP", "space_group": "C2/m", "property": "band gap", "method": {"name": "HSE06, without phonons or spin–orbit coupling, but for the values that name the coupling", "program": "dft", "known_error": "In our tests on 27 semiconductors to which it gave under 1 eV, HSE06 missed the measured gap by 0.2 eV on average."}, "notes": ["The change that spin–orbit coupling makes to the gap is from HSE06 made self-consistent with it.", "Coordinates of k are in the reciprocal axes of the conventional cell."], "values": {"band_gap_eV": 0.36, "gap_type": "direct", "valence_top_at": "zone-boundary point k = (1, 0, 0)", "conduction_bottom_at": "zone-boundary point k = (1, 0, 0)", "least_direct_gap_eV": 0.36, "band_gap_with_spin_orbit_eV": 0.36, "least_direct_gap_with_spin_orbit_eV": 0.36}, "structure": {"cell": {"a": 11.118, "b": 4.471, "c": 4.966, "beta": 98.43}, "sites": [["Ba", "4i", 0.1281, 0, 0.227], ["P", "4i", 0.4173, 0, 0.3396]], "relaxed_in": "r²SCAN+rVV10", "starting_structure": "a calculated one from the Alexandria database"}, "ground_state": {"method": "r²SCAN+rVV10", "program": "dft", "energy_above_hull_meV_per_atom": 32, "band_gap_eV": 0.08, "magnetic_order": "none"}, "notes_on_the_results": {"notes": ["The remaining notes are on the crystal's structure and ground state.", "Another structure of this formula, one built by analogy with a form of SrP, in space group P-62m, lies 29 meV per atom below the crystal."]}, "run_times": {"this_property": ["HSE06 single point with band energies, 2 runs (4 atoms, 144 k-points): 11 s (bands at 2 k-points) and 11 s (bands at 5 k-points) on 16 vCPUs (AMD EPYC).", "r²SCAN+SOC single point with band energies (4 atoms, 100 k-points, with a search for the band edges over many further k-points): 7 s on 16 vCPUs (AMD EPYC).", "HSE06+SOC single point (4 atoms, 144 k-points): 36 s on 16 vCPUs (AMD EPYC).", "HSE06+SOC single point with band energies (4 atoms, 144 k-points, bands at 5 k-points): 66 s on 16 vCPUs (AMD EPYC).", "r²SCAN single point, 2 runs (4 atoms): 5 s (90 k-points) and 8 s (360 k-points) on 4 vCPUs (AMD EPYC).", "r²SCAN single point with band energies, 3 runs (4 atoms, 192 k-points): from 5 s (bands at 28 k-points) to 11 s (bands at 316 k-points) on 4 vCPUs (AMD EPYC), summing to 21 s.", "Together these used 37 vCPU-minutes."]}}